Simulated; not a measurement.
{"formula": "ZnTe", "space_group": "F-43m", "property": "lattice thermal conductivity", "of": {"temperature_K": 600}, "method": {"name": "the phonons' Boltzmann equation with three-phonon, four-phonon and isotope scattering, and wave-like tunnelling between branches, on forces from r²SCAN+rVV10", "program": "The DFT code, phono3py 4.13 and FourPhonon 1.3, with our own scripts for the force constants", "known_error": "In our test of r²SCAN near 300 K on 44 crystals that are bonded in three dimensions, it lay typically 13% above single crystals' measured values and 50% above polycrystals', and one in ten was off by a factor of 2."}, "notes": ["The conductivity is a mean over directions, for the perfect lattice as it is at 0 K, whether or not that survives to this temperature.", "The force constants were fitted to the forces in 76 randomly displaced supercells, with Born charges found by perturbation theory with r²SCAN.", "The strongest bonds set the cubic forces' share, which says little of a loosely held atom.", "The carriers' medians are weighted by the heat that each mode carries, and that of the free path needn't be the product of the other two. These medians follow whichever modes still carry the heat, so more scattering can raise them.", "Branches are counted from the lowest at each wavevector.", "The phonons' mesh has 9,261 wavevectors, and a listed mode's share of the heat is that of all its equivalent wavevectors together. The modes nearest Γ also stand for the longer waves that the mesh misses, so their shares, and those of the lowest frequencies, depend on the mesh. The four-phonon rates are sampled at random, so the lifetime and share of a mode that is scattered mostly that way can be far off.", "Tunnelling between branches is in the conductivity, and is left out of the shares of the heat and of the medians. Tunnelling isn't calculated again for any figure in grains, with one isotope or without four-phonon scattering.", "The grains' walls are taken to scatter every phonon.", "Wavevectors q are in the reciprocal axes of the conventional cell.", "The values leave out spin–orbit coupling.", "The remaining notes are on the crystal's structure and ground state.", "The gap in r²SCAN+rVV10 is typically 20 to 30% too narrow, by our tests.", "With spin–orbit coupling a gap in r²SCAN+rVV10 is usually too narrow, so it needn't be nearer the real one than the gap without."], "values": {"conductivity_W_per_m_K": 8.2, "isotopically_pure_conductivity_W_per_m_K": 8.3, "conductivity_in_100_nm_grains_W_per_m_K": 3.9, "lattice_thermal_diffusivity_mm2_per_s": 5.6, "isochoric_heat_capacity_MJ_per_m3_K": 1.46, "heat_carriers": {"median_free_path_nm": 170, "median_speed_km_per_s": 2.1, "median_lifetime_ps": 94, "percent_of_heat_capacity_that_carries_half_the_heat": 1.0}, "frequency_below_which_heat_is_carried_cm-1": {"50%": 33, "90%": 79}, "percent_of_heat_by_frequency_cm-1": {"0 to 20": 18, "20 to 30": 25, "30 to 40": 21, "40 to 50": 9, "50 to 60": 7, "60 to 70": 6, "70 to 80": 4, "80 to 90": 3, "90 to 100": 3, "over 100": 4}, "percent_of_heat_by_branch": {"1": 30, "2": 33, "3": 35, "4": 0, "5": 0, "6": 0}, "modes_that_carry_the_most_heat": [{"branch": 3, "at": "q = (2/21, 2/21, 0)", "equivalent_wavevectors": 12, "frequency_cm-1": 29, "speed_km_per_s": 3.8, "lifetime_ps": 270, "percent_of_heat": 6.5}, {"branch": 3, "at": "q = (1/7, 1/21, 1/21)", "equivalent_wavevectors": 24, "frequency_cm-1": 33, "speed_km_per_s": 3.9, "lifetime_ps": 110, "percent_of_heat": 4.9}, {"branch": 3, "at": "q = (1/21, 1/21, 1/21)", "equivalent_wavevectors": 8, "frequency_cm-1": 19, "speed_km_per_s": 4.2, "lifetime_ps": 120, "percent_of_heat": 3.1}, {"branch": 2, "at": "q = (1/7, 1/7, 1/21)", "equivalent_wavevectors": 24, "frequency_cm-1": 26, "speed_km_per_s": 2.4, "lifetime_ps": 170, "percent_of_heat": 2.8}, {"branch": 3, "at": "q = (2/21, 0, 0)", "equivalent_wavevectors": 6, "frequency_cm-1": 19, "speed_km_per_s": 3.6, "lifetime_ps": 210, "percent_of_heat": 2.7}, {"branch": 1, "at": "q = (5/21, 1/7, 1/21)", "equivalent_wavevectors": 48, "frequency_cm-1": 27, "speed_km_per_s": 1.9, "lifetime_ps": 120, "percent_of_heat": 2.4}, {"branch": 2, "at": "q = (4/21, 2/21, 0)", "equivalent_wavevectors": 24, "frequency_cm-1": 28, "speed_km_per_s": 2.1, "lifetime_ps": 180, "percent_of_heat": 2.3}, {"branch": 2, "at": "q = (1/7, 1/21, 1/21)", "equivalent_wavevectors": 24, "frequency_cm-1": 19, "speed_km_per_s": 2.1, "lifetime_ps": 140, "percent_of_heat": 1.9}], "heat_capacity_weighted_anharmonic_linewidth_percent_of_frequency": 3.2, "that_linewidth_without_four_phonon_scattering_percent": 1.3, "cubic_forces_at_classical_thermal_displacements_percent_of_harmonic": 29, "four_phonon_percent_of_heat_carrying_phonons_scattering": 38, "tunnelling_percent_of_conductivity": 2}, "structure": {"cell": {"a": 6.082}, "sites": [["Zn", "4a", 0, 0, 0], ["Te", "4c", 0.25, 0.25, 0.25]], "relaxed_in": "r²SCAN+rVV10", "starting_structure": "a calculated one from the Materials Project"}, "measured": ["The measured thermal conductivity of the lattice is 18 W/(m K), at 300 K (quoted by Toher et al., arXiv:1407.7789, 2014).", "Defects scatter too, so a real sample's value tends to lie below a perfect crystal's."], "ground_state": {"method": "r²SCAN+rVV10", "program": "dft", "energy_above_hull_meV_per_atom": 0, "magnetic_order": "none"}, "notes_on_the_results": {"notes": ["The conductivity would be 91% higher without four-phonon scattering, and 1% lower in the relaxation-time approximation. The rise without four-phonon scattering is more than those collisions' share suggests, partly since it rests on modes with little other scattering, which are sampled coarsely.", "Our own correction for the longest sound waves, which phono3py's mesh samples poorly, gives 7% of the conductivity.", "A separate calculation of its harmonic spectrum, by frozen waves, found no imaginary mode at its own wavevectors.", "The remaining notes are on the crystal's structure and ground state.", "The crystal's relaxation began in space group P3_1 with 6 atoms in the primitive cell, and ended within 0.03 Å of the higher symmetry of space group F-43m."]}, "run_times": {"this_property": ["Drawing of randomly displaced supercells: 1 s on 4 vCPUs (AMD EPYC).", "r²SCAN+rVV10 single point, 44 runs: from 6 s (24 atoms, 12 k-points) to 17 s (30 atoms, 3×3×3 k-mesh) on 16 vCPUs (AMD EPYC), summing to 7.2 min.", "r²SCAN+rVV10 single point, 36 runs: from 12 s (16 atoms, 12 k-points) to 21 s (28 atoms, 2×2×2 k-mesh) on 4 vCPUs (AMD EPYC), summing to 10 min.", "r²SCAN DFPT permittivity and Born charges with their ground state (2 atoms, 7×7×7 k-mesh, 7×7×7 k-mesh for the density and further k-points of its own for the field's response): 13 s on 4 vCPUs (AMD EPYC).", "phono3py and FourPhonon, phonon Boltzmann transport with three-phonon scattering and randomly sampled four-phonon processes, after a fit of force constants to given forces (2 atoms, 9,261 three-phonon q-points): 1.7 min on 16 vCPUs (AMD EPYC).", "Together these used 3.1 vCPU-hours."]}}